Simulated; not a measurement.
{"formula": "Na2FeTeO6", "space_group": "R3", "property": "band gap", "method": {"name": "HSE06, without phonons or spin–orbit coupling, but for the values that name the coupling", "program": "dft", "known_error": "In our tests on 44 magnetic insulators of 3d metals, HSE06 missed the measured gap, mostly an edge of absorption, by 0.7 eV on average, and was usually too wide."}, "notes": ["The least direct gap is taken within one spin.", "HSE06 can hold up moments and open a false gap in a compound that is really a metal, as many with one d electron or a mixed valence are.", "That is with the moments along c, and is only an estimate, since a magnet's band edges may be other states in the two methods.", "Coordinates of k are in the reciprocal axes of the conventional cell.", "The remaining notes are on the crystal's structure and ground state.", "r²SCAN+U can choose the wrong magnetic order, or give one to a crystal that really has none."], "caution": "The crystal's structure or ground state is in some doubt; see the notes after the results.", "structure": {"cell": {"a": 5.182, "c": 15.808}, "sites": [["Na", "3a", 0, 0, 0], ["Na", "3a", 0, 0, 0.2803], ["Fe", "3a", 0, 0, 0.4772], ["Te", "3a", 0, 0, 0.8002], ["O", "9b", 0.0041, 0.3894, 0.0683], ["O", "9b", 0.0573, 0.712, 0.5402]], "relaxed_in": "r²SCAN+U (U = 2.5 eV on Fe)", "starting_structure": "a calculated one, made by putting other elements into a structure from the Materials Project or the Crystallography Open Database and relaxing it with the learned potential PET-OMat"}, "values": {"band_gap_eV": 1.55, "gap_type": "indirect", "valence_top_at": "Γ", "conduction_bottom_at": "zone-boundary point k = (0, 0.5, 1)", "least_direct_gap_eV": 1.67, "least_direct_gap_at": "zone-boundary point k = (0, 0.5, 1)", "band_gap_with_spin_orbit_eV": 1.55, "sizes_of_the_largest_moments_within_atomic_spheres_μB": {"Fe": 3.38, "O": 0.12}}, "ground_state": {"method": "r²SCAN+U", "program": "dft", "energy_above_hull_meV_per_atom": 16, "band_gap_eV": 0.46, "band_gap_with_spin_orbit_eV": 0.46, "magnetic_order": "ferromagnetic", "kind_of_order_is_decided_in_this_method": false}, "notes_on_the_results": {"notes": ["Both edges belong to the majority spin.", "Spin–orbit coupling doesn't change the gap in r²SCAN+U on this structure, and so is taken not to change HSE06's.", "The remaining notes are on the crystal's structure and ground state.", "The magnetic order is undecided, since the lowest states are too close to rank with confidence.", "A distortion to a lower symmetry strains the crystal by up to 2.5% and shifts atoms by up to 0.08 Å, which is averaged out in the structure that is given."]}, "run_times": {"this_property": ["HSE06 single point with band energies (10 atoms, 60 k-points, bands at 6 k-points, spin-polarised): 39 s on 16 vCPUs (Intel Xeon)."]}}